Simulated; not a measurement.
{"formula": "Rb2U3MoO12", "space_group": "C2/m", "property": "magnetic ground state among collinear orders", "method": {"name": "r²SCAN+U (U = 1 eV on uranium and 2.7 eV on Mo)", "program": "dft", "known_error": "On oxides and halides of Ce and uranium we have tested it on only two measured magnets, which are too few to give its error."}, "notes": ["The moments are spins alone, and a site's is that within a sphere whose radius is about 0.4 of its atom's shortest bond. That holds only a third to three quarters of a 4d or 5d ion's spin.", "A label such as U2 counts that element's sites, in the structure's order.", "The values with spin–orbit coupling rest on a further run, with no atom moved and the spins started along c. All the others leave it out.", "The gap in r²SCAN+U may be too narrow, but a U on Mo or W can also open a gap in a crystal that is really a metal.", "With a U, an order of the d orbitals can distort a crystal far more than it really does."], "caution": "Some of these results are doubtful; see the notes after them.", "structure": {"cell": {"a": 12.959, "b": 7.88, "c": 7.577, "beta": 122.33}, "sites": [["Rb", "4i", 0.3709, 0, 0.1394], ["U", "2a", 0, 0, 0], ["U", "4f", 0.25, 0.25, 0.5], ["Mo", "2c", 0, 0, 0.5], ["O", "4i", 0.0615, 0, 0.8151], ["O", "4i", 0.3213, 0, 0.5555], ["O", "8j", 0.1219, 0.1807, 0.5634], ["O", "8j", 0.1305, 0.1947, 0.1844]], "relaxed_in": "r²SCAN+U (U = 1 eV on uranium and 2.7 eV on Mo)", "starting_structure": "a calculated one from the Alexandria database"}, "values": {"magnetic_order": "ferromagnetic", "kind_of_order_is_decided_in_this_method": true, "net_moment_μB_per_formula_unit": 2.0, "magnetisation_T": 0.071, "site_moments_μB": {"U2": 0.08, "U1": 0.09, "Mo": 1.03}, "with_spin_orbit": {"sizes_of_spin_moments_μB": {"Mo": 1.03}, "net_spin_moment_μB_per_formula_unit": 1.98}, "without_it_on_the_same_k_points": {"sizes_of_spin_moments_μB": {"Mo": 1.03}, "net_spin_moment_μB_per_formula_unit": 2.0}, "list_of_orders": [{"order": "parallel spins", "energy_meV_per_magnetic_atom": 0}, {"order": "spins opposed in 1/3 of the Mo–Mo pairs at 7.58 Å", "energy_meV_per_magnetic_atom": 2.7}, {"order": "spins opposed in 2/3 of the Mo–Mo pairs at 7.58 Å", "energy_meV_per_magnetic_atom": 7.9}, {"order": "spins opposed in all of the Mo–Mo pairs at 7.58 Å", "energy_meV_per_magnetic_atom": 13.0}]}, "ground_state": {"method": "r²SCAN+U", "program": "dft", "energy_above_hull_meV_per_atom": 92}, "notes_on_the_results": {"notes": ["By their coarse meshes of k-points, the list's energies can be several meV off.", "The crystal's structure is within 0.1 Å of space group R-3m.", "The crystal's relaxation began in space group R-3m with 18 atoms in the primitive cell, and didn't keep that symmetry.", "This is the lowest state found from eight collinear starts. The list's distances and energies, per Mo, are from rougher runs with fewer k-points, on the structure relaxed from parallel spins. With the full k-points, and relaxed only where that promised a gain, the best other state lies 2.7 meV per Mo higher. The list leaves out the state without moments, which lies at +1137.", "The electrons with a U may settle in several states, and this is the lowest that a search found in this cell. The orbitals with a U have less symmetry than the starting structure, and the atoms were free to follow. A run that starts from free atoms' orbitals, with high parallel spins, ends instead in a metal. That lies 16 meV per atom above the lowest state that a search of the orbitals finds, with both on a starting guess that a learned potential had relaxed and DFT hadn't."]}}